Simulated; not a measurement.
{"formula": "AlBS3", "space_group": "Cmc2_1", "property": "piezoelectric response", "method": {"name": "r²SCAN+rVV10, from the Berry phases and stresses of strained cells, the Born charges and the vibrations at Γ, at 0 K, with the response to a field in r²SCAN", "program": "dft", "known_error": "In our tests of r²SCAN on three crystals like wurtzite, d₃₃ was 2 to 20% from the measured one, and a soft crystal's coefficients, or those whose electrons' and atoms' parts largely cancel, can be much further off."}, "notes": ["The coefficients are the independent ones of one domain, in Voigt's notation, with x along a and y in the plane of a and b. e is for a held strain, and d for a free crystal. Both change sign in the inverted crystal.", "The remaining notes are on the crystal's structure and ground state.", "The gap in r²SCAN+rVV10 is typically 20 to 30% too narrow, by our tests."], "caution": "Some of these results are doubtful; see the notes after them.", "values": {"largest_longitudinal_e_C_per_m2": 0.21, "largest_longitudinal_d_pC_per_N": null, "largest_shear_d_pC_per_N": null, "size_of_hydrostatic_d_pC_per_N": 0.0, "largest_longitudinal_g_mV_m_per_N": null, "largest_thickness_coupling_k2_percent": 0.2, "largest_shear_thickness_coupling_k2_percent": 0.5, "largest_clamped_film_e31f_C_per_m2": 0.29, "largest_harvesting_figure_GPa": 0.97, "e_C_per_m2": {"e15": -0.07, "e24": 0.03, "e31": -0.26, "e32": 0.0, "e33": 0.21}, "d_pC_per_N": null, "elastic_constants_GPa": {"C11": 202, "C12": 15.0, "C13": 28.1, "C22": 45.0, "C23": 8.7, "C33": 226, "C44": 8.0, "C55": 68.1, "C66": 16.4}}, "structure": {"cell": {"a": 3.3, "b": 18.433, "c": 5.489}, "sites": [["Al", "4a", 0, 0.1697, 0], ["B", "4a", 0, 0.3781, 0.0597], ["S", "4a", 0, 0.0739, 0.6961], ["S", "4a", 0, 0.2833, 0.2223], ["S", "4a", 0, 0.388, 0.7194]], "relaxed_in": "r²SCAN+rVV10", "starting_structure": "a calculated one from the Alexandria database"}, "ground_state": {"method": "r²SCAN+rVV10", "program": "dft", "energy_above_hull_meV_per_atom": 38, "magnetic_order": "none"}, "notes_on_the_results": {"notes": ["Strain coefficients, for a free crystal, as calculated but too unsure to count: d₁₅ = −1.0, d₂₄ = 4.1, d₃₁ = −1.5, d₃₂ = 0.4 and d₃₃ = 1.1 pC/N.", "The longitudinal e is largest in size along c, at +0.21 C/m². Of that, +0.42 comes from the electrons with the atoms held, and −0.21 from the atoms' shifts, to which the vibration at 472 cm⁻¹ (62% S and 36% Al, by kinetic energy) gives −0.19.", "A plate's most nearly longitudinal thickness vibration has a coupling k² of up to 0.2%, with the plate's normal along c. Along it, the static permittivity with the cell held is 9.7, and the stiffness against stretching is 226 GPa. A shear thickness vibration's k² is up to 0.5%, with the normal along (x, y, z) = (0.56, 0.00, 0.83). Its motion is along (x, y, z) = (0.89, 0.00, −0.45), with an e of 0.19 C/m² in size and a stiffness at zero field of 87.6 GPa. The static permittivity along that normal is 9.7.", "In a film that its substrate holds in the plane, the transverse coefficient e₃₁,f, which is the charge on its faces for a stretch in the plane, is up to 0.29 C/m² in size, with the film's normal along c. With that normal, e₃₁,f is −0.29 C/m² for a stretch along (x, y, z) = (1.00, 0.00, 0.00), against 0.00 for one across that. Of the −0.29, −0.24 comes from the electrons with the atoms held, and −0.05 from the atoms' shifts. The harvesting figure e₃₁,f²/ε is up to 0.97 GPa, with the normal along c, where the film's relative permittivity is 9.7.", "The strain coefficients d are too unsure to count one by one, since together they would change by more than a quarter with C₁₁, C₂₂, … C₆₆ each 1 GPa stiffer and the vibrations stiffer by their likely error. Most of that change comes from the vibrations, the lowest of which is at 88 cm⁻¹. So stiffened, the largest longitudinal d would be 1.4 pC/N, a plate's largest voltage coefficient g would be 21.9 mV m/N and the largest shear coefficient would be 2.7 pC/N. The hydrostatic coefficient, which is the polarisation that an equal pressure on all sides gives, is less sensitive, and is 0.0 pC/N in size. For a field along the polar axis, in whichever sense gives the larger result, the least of the three principal strain coefficients is −1.1 pC/N.", "Those oversensitive figures came out as follows: the largest longitudinal d 2.0 pC/N, a plate's largest g 31.5 mV m/N and the largest shear coefficient 4.1 pC/N."]}, "run_times": {"this_property": ["r²SCAN+rVV10 finite-difference Γ-point phonons with their ground state (10 atoms, 135 k-points): 2.9 min on 16 vCPUs (Intel Xeon).", "r²SCAN DFPT permittivity and Born charges with their ground state (10 atoms, 135 k-points, further k-points of its own for the field's response): 14 s on 16 vCPUs (AMD EPYC).", "r²SCAN+rVV10 single point with Berry-phase polarisation (10 atoms, 320 k-points): 16 s on 4 vCPUs (Intel Xeon).", "r²SCAN+rVV10 single point with Berry-phase polarisation, 6 runs (10 atoms, 320 k-points): 8 to 13 s each on 16 vCPUs (Intel Xeon), summing to 62 s.", "Together these used 68 vCPU-minutes."]}}